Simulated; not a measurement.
{"formula": "Pb2ZrTiO6", "space_group": "P4mm", "property": "point defect", "of": {"defect": "O vacancy", "site": ["O", "1b", 0.5, 0.5, 0.4109]}, "method": {"name": "DD-RSH-CAM supercell at one k-point, with the atoms held where r²SCAN left them after a search in PBEsol, and corrected for its size", "program": "VASP 6.6.1, with our DFT code for the band gap and the permittivities, and pydefect 0.10.1 for the correction", "known_error": "Seven anion vacancies' levels were 0.2 eV from measured ones on average."}, "notes": ["The remaining notes are on the crystal's structure and ground state.", "The gap in r²SCAN is typically 20 to 30% too narrow, by our tests."], "caution": "Some of these results are doubtful; see the notes after them.", "values": {"stable_charges": null, "transition_levels": null}, "structure": {"cell": {"a": 3.999, "c": 8.565}, "sites": [["Pb", "1a", 0, 0, 0], ["Pb", "1a", 0, 0, 0.4698], ["Zr", "1b", 0.5, 0.5, 0.711], ["Ti", "1b", 0.5, 0.5, 0.2056], ["O", "1b", 0.5, 0.5, 0.4109], ["O", "1b", 0.5, 0.5, 0.9393], ["O", "2c", 0.5, 0, 0.1733], ["O", "2c", 0.5, 0, 0.6519]], "relaxed_in": "r²SCAN", "starting_structure": "a calculated one from the Materials Project"}, "ground_state": {"method": "r²SCAN", "program": "our DFT code", "energy_above_hull_meV_per_atom": 37, "magnetic_order": "none"}, "notes_on_the_results": {"notes": ["Charges from +2 to 0 were calculated, in a supercell of 80 atoms whose images lie 11.3 Å apart. There, at one mean-value k-point, away from Γ, VASP relaxed six defect structures with PBEsol, and then, with r²SCAN, the best at each charge that the defect held. A relaxation stops, often at its first step in the second functional, once it is predicted to gain under 4 meV more in the first or 8 meV in the second, and that gain is counted. One that runs out of steps may have up to 50 meV left. The size correction (after Kumagai and Oba) uses a static permittivity taken as 20 to over 200 by axis. In our DFT code's perturbation theory with r²SCAN a polar vibration is too near zero in frequency to fix the permittivity, and that vibration is taken as real and very soft. Of three sites it is on the one that is lowest at a charge of +2, by 0.35 and 0.45 eV in PBEsol. Its other charges were started only there, and on another site its levels may differ. Of the four sites that O has, only three were calculated.", "VASP then ran DD-RSH-CAM on two of the defect's structures and on the perfect cell, with the atoms held. Those are the states that were stable in r²SCAN or might become so, and the hybrid hasn't tested any other charge. The valence-band top is the perfect cell's highest level, moved by r²SCAN's step from its k-point to the true top, and the gap of 3.7 eV is DD-RSH-CAM's by our DFT code. These values leave out spin–orbit coupling, which narrows the ground state's gap by 0.02 eV. DD-RSH-CAM's share of exact exchange falls from 100% at short range to 17% at long range, which is the inverse of the crystal's electronic permittivity, and is half way between at 0.3 Å. Where a band edge is made of d levels whose shell isn't full, DD-RSH-CAM's gap can be far too wide: by 1 to 3 eV in the monoxides from MnO to NiO (Liu et al., 2020, J. Phys.: Condens. Matter 32, 015502). In our tests it is 0.7 eV too wide in TiO₂, whose shell is empty, and in LiCoO₂, whose cobalt has no moment, it is 6.5 eV where HSE06 gives 4.2.", "Its levels in DD-RSH-CAM aren't settled, since at a charge of +1 a carrier has a wide orbital, which in so small a cell gains up to 0.3 eV too much by exchange with itself.", "Counting from the valence-band top, the study from r²SCAN's energies, in HSE06's gap of 3.0 eV, has (+2/+1) shallow, under 0.01 eV from the conduction-band bottom by a hydrogen-like model; (+1/0) shallow, under 0.01 eV from the conduction-band bottom by a hydrogen-like model.", "These further numbers aren't settled. By DD-RSH-CAM's own states, at +2 and +1, (+2/+1) lies 0.32 eV below the conduction-band bottom. The energy of so spread an electron depends on the cell. At its one k-point, the perfect crystal's lowest empty level lies 0.16 eV above the conduction-band bottom, and the electron gains up to 0.29 eV by exchange with itself.", "The remaining notes are on the crystal's structure and ground state.", "Another structure of this formula, one from the Materials Project in space group P4mm too but with its atoms arranged differently, lies 16 meV per atom below the crystal."]}, "run_times": {"this_property": ["Our DFT code, r²SCAN DFPT permittivity and Born charges with their ground state (10 atoms, 100 k-points, further k-points of its own for the field's response): 22 s on 4 vCPUs (AMD EPYC).", "Our DFT code, RPA@r²SCAN dielectric matrix at one q-point with its ground state (10 atoms, 4 k-points, 1,229 empty bands, 150 eV screening cutoff): 21 s on 16 vCPUs (AMD EPYC).", "Our DFT code, DD-RSH-CAM single point (10 atoms, 64 k-points): 32 s on 16 vCPUs (AMD EPYC).", "Our DFT code, DD-RSH-CAM's screened stand-in single point with band energies (10 atoms, 64 k-points, bands at 1 k-point): 44 s on 16 vCPUs (AMD EPYC).", "Our DFT code, r²SCAN single point (10 atoms, 64 k-points): 8 s on 4 vCPUs (AMD EPYC).", "Our DFT code, HSE06 single point with band energies (10 atoms, 64 k-points, bands at 1 k-point): 26 s on 16 vCPUs (AMD EPYC).", "Our DFT code, r²SCAN single point with band energies (10 atoms, 128 k-points, bands at 4 k-points): 8 s on 4 vCPUs (AMD EPYC).", "Our DFT code, r²SCAN DFPT Γ-point phonons, permittivity and Born charges with their ground state (10 atoms, 100 k-points, further k-points of its own for the field's response): 21 s on 16 vCPUs (AMD EPYC).", "Our DFT code, r²SCAN DFPT Γ-point phonons with their ground state (10 atoms, 432 k-points): 55 s on 16 vCPUs (AMD EPYC).", "pydefect, finite-size charge corrections, 9 runs: 2 to 3 s each on 4 vCPUs (AMD EPYC), summing to 23 s.", "Its runs, timed or not, include those on the perfect crystal, and the semilocal search for the defect's structures."]}}